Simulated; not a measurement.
{"formula": "Bi7Ta3O18", "space_group": "P1", "property": "point defect", "of": {"defect": "Cl on O's site", "site": ["O", "1a", 0.1179, 0.505, 0.434]}, "method": {"name": "HSE06 supercell at one k-point, with the atoms held where r²SCAN left them after a search in PBEsol, and corrected for its size", "program": "VASP 6.6.1, with our DFT code for the band gap and the permittivities, and pydefect 0.10.1 for the correction", "known_error": "Twenty donors' levels were 0.13 eV from measured ones on average, but the eight deeper than 0.1 eV were 0.3 off and the worst 1.2."}, "notes": ["Charges from +1 to −1 were calculated, in a supercell of 112 atoms whose images lie 10.1 Å apart. There, at one mean-value k-point, away from Γ, VASP relaxed eleven defect structures with PBEsol, and then, with r²SCAN, the best at each charge that the defect held. A relaxation stops, often at its first step in the second functional, once it is predicted to gain under 4 meV more in the first or 8 meV in the second, and that gain is counted. One that runs out of steps may have up to 50 meV left. The size correction (after Kumagai and Oba) uses a static permittivity of 36 to 100 by axis. Of three sites it is on the one that is lowest at a charge of +1, by 0.08 and 1.65 eV in PBEsol. Its other charges were started only there, and on another site its levels may differ. Of the 36 sites that O has, only three were calculated.", "Only the nearest neighbours are listed, so longer bonds may be left out.", "In such a compound of Bi and Ta, HSE06's gap may be too wide as well as too narrow, and the levels' depths err with it.", "The remaining notes are on the crystal's structure and ground state.", "With spin–orbit coupling a gap in r²SCAN is usually too narrow, so it needn't be nearer the real one than the gap without."], "caution": "The crystal's structure or ground state is in some doubt; see the notes after the results.", "values": {"host_band_gap_eV": 3.66, "stable_charges": [1, -1], "transition_levels": [{"charges": "+1/-1", "above_valence_band_eV": 3.11, "below_conduction_band_eV": 0.55}]}, "structure": {"cell": {"a": 6.655, "b": 7.613, "c": 16.687, "alpha": 103.15, "beta": 94.23, "gamma": 90.06}, "sites": [["Bi", "1a", 0, 0, 0], ["Bi", "1a", 0.0025, 0.4811, 0.9764], ["Bi", "1a", 0.132, 0.0336, 0.5845], ["Bi", "1a", 0.1297, 0.5413, 0.6197], ["Bi", "1a", 0.2998, 0.9045, 0.7992], ["Bi", "1a", 0.3573, 0.3889, 0.7959], ["Bi", "1a", 0.4681, 0.7556, 0.016], ["Bi", "1a", 0.4751, 0.2534, 0.0173], ["Bi", "1a", 0.6162, 0.8046, 0.616], ["Bi", "1a", 0.6292, 0.2927, 0.5884], ["Bi", "1a", 0.669, 0.0984, 0.2009], ["Bi", "1a", 0.7206, 0.5939, 0.1897], ["Bi", "1a", 0.9013, 0.7033, 0.4116], ["Bi", "1a", 0.9587, 0.2159, 0.4048], ["Ta", "1a", 0.1915, 0.8427, 0.188], ["Ta", "1a", 0.1952, 0.341, 0.1902], ["Ta", "1a", 0.418, 0.4611, 0.4167], ["Ta", "1a", 0.4237, 0.9566, 0.4119], ["Ta", "1a", 0.828, 0.6462, 0.7936], ["Ta", "1a", 0.8334, 0.1417, 0.7908], ["O", "1a", 0.1228, 0.579, 0.7598], ["O", "1a", 0.1276, 0.1781, 0.7781], ["O", "1a", 0.1179, 0.505, 0.434], ["O", "1a", 0.1239, 0.9272, 0.4443], ["O", "1a", 0.1348, 0.5978, 0.2007], ["O", "1a", 0.1625, 0.3143, 0.0606], ["O", "1a", 0.1655, 0.739, 0.0616], ["O", "1a", 0.2421, 0.0777, 0.1605], ["O", "1a", 0.2882, 0.8222, 0.6656], ["O", "1a", 0.303, 0.9275, 0.2993], ["O", "1a", 0.3086, 0.9812, 0.9652], ["O", "1a", 0.3179, 0.3677, 0.2978], ["O", "1a", 0.316, 0.4717, 0.9347], ["O", "1a", 0.333, 0.3243, 0.6473], ["O", "1a", 0.3575, 0.2192, 0.4375], ["O", "1a", 0.4568, 0.9779, 0.5372], ["O", "1a", 0.4601, 0.563, 0.5369], ["O", "1a", 0.4711, 0.6983, 0.3952], ["O", "1a", 0.4912, 0.3664, 0.156], ["O", "1a", 0.4913, 0.7872, 0.1577], ["O", "1a", 0.5472, 0.1005, 0.8026], ["O", "1a", 0.553, 0.7032, 0.8035], ["O", "1a", 0.6449, 0.0378, 0.0725], ["O", "1a", 0.6947, 0.0068, 0.4012], ["O", "1a", 0.6992, 0.4034, 0.4058], ["O", "1a", 0.7378, 0.5294, 0.0644], ["O", "1a", 0.7766, 0.5397, 0.6687], ["O", "1a", 0.7744, 0.1382, 0.6723], ["O", "1a", 0.798, 0.41, 0.8208], ["O", "1a", 0.8812, 0.7813, 0.5385], ["O", "1a", 0.8872, 0.8817, 0.764], ["O", "1a", 0.9038, 0.1604, 0.912], ["O", "1a", 0.9113, 0.8939, 0.197], ["O", "1a", 0.9153, 0.2987, 0.2016], ["O", "1a", 0.9311, 0.7474, 0.9066], ["O", "1a", 0.9693, 0.2572, 0.533]], "relaxed_in": "r²SCAN", "starting_structure": "a measured one from the Crystallography Open Database"}, "ground_state": {"method": "r²SCAN", "program": "our DFT code", "energy_above_hull_meV_per_atom": 3, "magnetic_order": "none"}, "notes_on_the_results": {"notes": ["VASP then ran HSE06 on three of the defect's structures and on the perfect cell, with the atoms held. Those are the states that were stable in r²SCAN or might become so, and the hybrid hasn't tested any other charge. The valence-band top is the perfect cell's highest level, moved by r²SCAN's step from its k-point to the true top, and the gap of 3.7 eV is HSE06's by our DFT code. These values leave out spin–orbit coupling, which narrows the ground state's gap by 0.33 eV.", "As the Fermi level rises through the gap, the defect's charge goes from +1 to −1. (+1/−1) lies 3.11 eV above the valence-band top and 0.55 eV below the conduction-band bottom. It takes more than one electron at once (negative U), and there the charge 0 lies 0.13 eV higher.", "Counting from the valence-band top, the study from r²SCAN's energies, in the same gap, has (+1/0) at 3.02 eV; (0/−1) unsettled at 3.14 eV. That study's energy at a charge of 0 isn't plain r²SCAN's, whose self-interaction tends to spread a carrier. The trapped electron's energy is taken from its orbital, as calculated in the same structure without that carrier.", "At a charge of +1, it has 1 Ta at 2.55 Å, 3 Bi at 2.73 to 2.94 Å and 5 O at 2.92 to 3.04 Å, where O had 1 Ta at 2.06 Å, 3 Bi at 2.16 to 3.04 Å and 5 O at 2.71 to 2.96 Å, and lies 0.6 Å off the site, and 2 O atoms have moved 0.8 to 0.9 Å off their sites. At a charge of −1, it has 1 Ta at 2.53 Å, 3 Bi at 2.77 to 2.95 Å and 6 O at 2.91 to 3.04 Å, where O had 1 Ta at 2.06 Å, 3 Bi at 2.16 to 3.04 Å and 6 O at 2.71 to 3.18 Å, and lies 0.4 Å off the site.", "With self-interaction taken out, the study in r²SCAN traps an electron 0.65 eV from the conduction-band bottom, at a charge of 0. Methods can differ by half an eV or more on such a carrier, even on one structure.", "The remaining notes are on the crystal's structure and ground state.", "The ground state's band edges weren't searched for again with spin–orbit coupling, so its gap with that may be too wide.", "Without spin–orbit coupling, a wide gap in r²SCAN of an oxide of Bi is typically within about 10% of the measured edge of absorption."]}, "run_times": {"this_property": ["Our DFT code, r²SCAN single point (56 atoms, 12 k-points): 28 s on 16 vCPUs (AMD EPYC).", "Our DFT code, HSE06 single point with band energies (56 atoms, 9 k-points, bands at 3 k-points): 6.4 min on 32 vCPUs (AMD EPYC).", "Our DFT code, r²SCAN single point with band energies (56 atoms, 32 k-points, bands at 4 k-points): 45 s on 16 vCPUs (AMD EPYC).", "Our DFT code, r²SCAN DFPT Γ-point phonons, permittivity and Born charges with their ground state (56 atoms, 12 k-points, further k-points of its own for the field's response): 12 min on 16 vCPUs (AMD EPYC).", "pydefect, finite-size charge corrections, 19 runs: 2 to 5 s each on 4 vCPUs, summing to 63 s.", "Its runs, timed or not, include those on the perfect crystal, and the semilocal search for the defect's structures."]}}